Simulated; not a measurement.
{"material": "amorphous Mg₀.₈Sc₀.₂O₁.₁ on Si", "family": "amorphous insulators on silicon, germanium and other cubic channels", "design": {"channel": "Si", "host": "Mg", "guest": "Sc", "share": 0.2, "nitrogen": 0}, "what": "one periodic stack of amorphous Mg₀.₈Sc₀.₂O₁.₁ and Si(001), with two interfaces", "formula": "Mg56Sc14O93Si88", "method": "A stack is periodic, with two abrupt interfaces on Si(001), and has no native oxide, interlayer, hydrogen or fixed charge. The insulator has just enough extra anions to take the electrons of the faces' cut bonds. The insulator was melted and quenched between the faces by the learned potential PET-MAD, with every mass set to 25 u, under restraints that keep the channel whole, its back bonds free of anions, the anions apart and the film unpolarised. Then r²SCAN relaxed it for up to about eight steps at one k-point, with the channel's inner planes held, and lined up the two sides by the potentials at their atoms. The insulator's edges are medians over 6 cells of the glass alone, which PET-MAD quenched and r²SCAN relaxed. They are from PBE0 with 1/ε∞ of exact exchange, in one snapshot of PET-MAD's zero-point and 300 K vibrations. The channel's edges are HSE06's at r²SCAN's lattice, with the valence edge raised as spin–orbit coupling raises r²SCAN's. The code is our DFT code, but for the channel's lattice and spin–orbit shift and the glass's ε∞, which are VASP's.", "check_against_measurements": {"summary": "This method failed its check, against internal photoemission from one group on 12 channels and photoemission from seven groups on silicon. Between channels, a change in the insulator's conduction edge over the channel's valence edge was 0.68 eV off (root mean square), where 0.5 was allowed and predicting no change gives 0.70. A change of insulator was 0.69 eV off for electrons, against 0.64, and 0.87 for holes, against 0.92. Without silica, both were about twice as far off as predicting no change. Against internal photoemission, the conduction edges of insulators other than silica lay 0.5 eV too low on silicon, on average, and 0.5 eV too high on germanium. Barriers for holes were 0.7 eV too high on average, and Al₂O₃'s and HfO₂'s on silicon 0.9 to 2.3 eV too high. Nine of the alloy channels weren't compared, SiGe among them. The channel's gap, which the barrier for electrons subtracts, is unchecked, as are the density, the permittivity and the bonds.", "properties": {}}, "caveats": ["The potential feels no long-range field, and it sets where the ions near the interface end up, and so the interface's dipole. Melting eight pairs again in r²SCAN moved their mean barriers by up to 0.7 eV, and the standard errors leave that out.", "A stack has a gap if r²SCAN gives it over 0.3 eV at its one k-point. The others are averaged in, and the mean is unsound if they are the majority.", "By our own rule, a cell is partly crystallised if its cations' strongest Bragg peak is over half a perfect crystal's. Glassy ones have 0.15 to 0.4 of it, and some lie between.", "The hybrid's gaps of these glasses can miss those of real films by about 2 eV either way. Silica's is 9.9 eV against a measured 8.9 (Afanas'ev and Stesmans, 2000)."], "against_photoemission": "This very pair wasn't compared. In the check's MgO on Si, the insulator's conduction edge over the channel's valence edge is 0.80 eV below one group's measured value, and the barrier for holes is 0.31 eV above what follows from that group's gap of the insulator. This design may miss by another amount.", "this_stack": {"electron_barrier_ev": 1.578, "hole_barrier_ev": 3.134, "r2scan_gap_at_one_k_point_ev": 1.28}, "mean_of_all_stacks": {"electron_barrier_ev": 1.585, "hole_barrier_ev": 3.127, "percent_with_a_gap": 90.0}, "partly_crystallised": false, "strongest_bragg_peak_of_the_cations": 0.226, "mean_atom_of_the_channel_faces": {"bonds_to_insulator_anions": 2.0, "bonds_to_insulator_cations": 0.125, "bonds_along_the_face": 0.0, "share_with_under_four_bonds": 0.0}, "largest_force_left_ev_angstrom": 0.049, "quench_ps": 14.1, "structure_from_learned_potential": {"lattice_angstrom": [[10.88, 0.0, 0.0], [0.0, 10.88, 0.0], [0.0, 0.0, 32.935]], "sites_fractional": [["Si", 0.0323, 0.0066, 0.41], ["Si", 0.231, 0.2226, 0.4139], ["Si", 0.0352, 0.5249, 0.4177], ["Si", 0.2361, 0.743, 0.4128], ["Si", 0.517, 0.0221, 0.4107], ["Si", 0.7344, 0.2293, 0.4099], ["Si", 0.5295, 0.5156, 0.4139], ["Si", 0.7356, 0.7257, 0.4156], ["Si", 0.1281, 0.3744, 0.375], ["Si", 0.3757, 0.1279, 0.3706], ["Si", 0.1342, 0.8734, 0.367], ["Si", 0.381, 0.6257, 0.3753], ["Si", 0.6293, 0.3753, 0.3701], ["Si", 0.8817, 0.1192, 0.3728], ["Si", 0.6282, 0.8717, 0.3742], ["Si", 0.882, 0.6223, 0.3752], ["Si", 0.0008, 0.2528, 0.3318], ["Si", 0.2554, 0.0026, 0.3285], ["Si", 0.9984, 0.7491, 0.3305], ["Si", 0.2538, 0.5, 0.3326], ["Si", 0.5001, 0.2532, 0.3297], ["Si", 0.7517, 0.9977, 0.3314], ["Si", 0.5006, 0.7506, 0.3318], ["Si", 0.7564, 0.5023, 0.3309], ["Si", 0.125, 0.125, 0.289], ["Si", 0.375, 0.375, 0.289], ["Si", 0.125, 0.625, 0.289], ["Si", 0.375, 0.875, 0.289], ["Si", 0.625, 0.125, 0.289], ["Si", 0.875, 0.375, 0.289], ["Si", 0.625, 0.625, 0.289], ["Si", 0.875, 0.875, 0.289], ["Si", 0.0, 0.0, 0.2478], ["Si", 0.25, 0.25, 0.2478], ["Si", 0.0, 0.5, 0.2478], ["Si", 0.25, 0.75, 0.2478], ["Si", 0.5, 0.0, 0.2478], ["Si", 0.75, 0.25, 0.2478], ["Si", 0.5, 0.5, 0.2478], ["Si", 0.75, 0.75, 0.2478], ["Si", 0.125, 0.375, 0.2065], ["Si", 0.375, 0.125, 0.2065], ["Si", 0.125, 0.875, 0.2065], ["Si", 0.375, 0.625, 0.2065], ["Si", 0.625, 0.375, 0.2065], ["Si", 0.875, 0.125, 0.2065], ["Si", 0.625, 0.875, 0.2065], ["Si", 0.875, 0.625, 0.2065], ["Si", 0.0, 0.25, 0.1652], ["Si", 0.25, 0.0, 0.1652], ["Si", 0.0, 0.75, 0.1652], ["Si", 0.25, 0.5, 0.1652], ["Si", 0.5, 0.25, 0.1652], ["Si", 0.75, 0.0, 0.1652], ["Si", 0.5, 0.75, 0.1652], ["Si", 0.75, 0.5, 0.1652], ["Si", 0.125, 0.125, 0.1239], ["Si", 0.375, 0.375, 0.1239], ["Si", 0.125, 0.625, 0.1239], ["Si", 0.375, 0.875, 0.1239], ["Si", 0.625, 0.125, 0.1239], ["Si", 0.875, 0.375, 0.1239], ["Si", 0.625, 0.625, 0.1239], ["Si", 0.875, 0.875, 0.1239], ["Si", 0.9981, 0.0031, 0.0813], ["Si", 0.2467, 0.2498, 0.0791], ["Si", 0.0032, 0.4965, 0.0829], ["Si", 0.2523, 0.7494, 0.0813], ["Si", 0.4931, 0.0026, 0.0816], ["Si", 0.7462, 0.2567, 0.0843], ["Si", 0.4975, 0.5037, 0.0804], ["Si", 0.7473, 0.7519, 0.0818], ["Si", 0.1174, 0.3739, 0.0366], ["Si", 0.3694, 0.1228, 0.036], ["Si", 0.1267, 0.8769, 0.0405], ["Si", 0.3725, 0.6243, 0.0361], ["Si", 0.632, 0.3832, 0.0404], ["Si", 0.8667, 0.1348, 0.0429], ["Si", 0.6144, 0.8732, 0.0405], ["Si", 0.8823, 0.627, 0.0435], ["Si", 0.9639, 0.2688, 0.9956], ["Si", 0.2607, 0.9697, 0.9924], ["Si", 0.02, 0.7327, 0.0006], ["Si", 0.2203, 0.5213, 0.9954], ["Si", 0.527, 0.2357, 0.0021], ["Si", 0.7231, 0.0239, 0.0048], ["Si", 0.4796, 0.7689, 0.993], ["Si", 0.7796, 0.4946, 0.9998], ["O", 0.9288, 0.2569, 0.7457], ["Mg", 0.9971, 0.7796, 0.6553], ["O", 0.1347, 0.6358, 0.4238], ["Sc", 0.6108, 0.8824, 0.5555], ["Mg", 0.2604, 0.9828, 0.6848], ["Mg", 0.7091, 0.3053, 0.8618], ["O", 0.1863, 0.9957, 0.9497], ["O", 0.941, 0.5065, 0.7976], ["Mg", 0.2851, 0.3796, 0.7539], ["Sc", 0.0425, 0.2752, 0.567], ["O", 0.7129, 0.0066, 0.5093], ["O", 0.9577, 0.7948, 0.9605], ["O", 0.6588, 0.4717, 0.8775], ["O", 0.4932, 0.2909, 0.9582], ["Mg", 0.8264, 0.0787, 0.5503], ["O", 0.4726, 0.7907, 0.5238], ["O", 0.4615, 0.9868, 0.9037], ["Mg", 0.1656, 0.7114, 0.595], ["O", 0.648, 0.1468, 0.8789], ["O", 0.0318, 0.2376, 0.5102], ["O", 0.7957, 0.9596, 0.9678], ["O", 0.1302, 0.1135, 0.4259], ["Mg", 0.8319, 0.2406, 0.632], ["Mg", 0.371, 0.8235, 0.8369], ["Mg", 0.367, 0.904, 0.4935], ["O", 0.5081, 0.7236, 0.8592], ["Mg", 0.2467, 0.1872, 0.6123], ["O", 0.7492, 0.578, 0.9598], ["Mg", 0.5425, 0.5905, 0.8993], ["O", 0.8251, 0.5485, 0.7239], ["O", 0.5285, 0.2552, 0.5093], ["Mg", 0.4404, 0.6947, 0.6408], ["Sc", 0.2783, 0.6529, 0.7791], ["Mg", 0.2855, 0.0412, 0.8955], ["Mg", 0.8141, 0.203, 0.7855], ["O", 0.5484, 0.7325, 0.95], ["Mg", 0.5924, 0.4196, 0.6333], ["O", 0.084, 0.1157, 0.5996], ["O", 0.598, 0.0429, 0.6701], ["O", 0.628, 0.9414, 0.8235], ["O", 0.0443, 0.8431, 0.6016], ["O", 0.7666, 0.9613, 0.5896], ["O", 0.3312, 0.56, 0.7243], ["Mg", 0.102, 0.9728, 0.5639], ["O", 0.6357, 0.6166, 0.428], ["Mg", 0.5816, 0.7276, 0.8005], ["O", 0.0114, 0.4859, 0.4649], ["O", 0.2968, 0.4925, 0.5235], ["O", 0.1809, 0.3608, 0.6195], ["O", 0.4049, 0.7822, 0.7781], ["O", 0.1198, 0.6307, 0.9857], ["Sc", 0.7318, 0.9447, 0.7752], ["O", 0.8686, 0.382, 0.9793], ["Mg", 0.3465, 0.6683, 0.536], ["O", 0.4088, 0.4803, 0.8828], ["O", 0.135, 0.1517, 0.6881], ["Mg", 0.9622, 0.4326, 0.7451], ["O", 0.9211, 0.584, 0.886], ["O", 0.2619, 0.8106, 0.4554], ["Sc", 0.0845, 0.1684, 0.7463], ["Mg", 0.7236, 0.1542, 0.6974], ["O", 0.6331, 0.8183, 0.7412], ["Sc", 0.2502, 0.5386, 0.8628], ["O", 0.9918, 0.9249, 0.4485], ["O", 0.4596, 0.3179, 0.7265], ["O", 0.3734, 0.0273, 0.7304], ["O", 0.6268, 0.1266, 0.4238], ["Mg", 0.1013, 0.3183, 0.6731], ["Mg", 0.5879, 0.1038, 0.4855], ["O", 0.766, 0.6853, 0.8088], ["O", 0.6812, 0.1184, 0.753], ["Mg", 0.8464, 0.9186, 0.4828], ["O", 0.6202, 0.1212, 0.985], ["O", 0.8129, 0.7736, 0.6564], ["O", 0.0944, 0.9053, 0.683], ["O", 0.3698, 0.8689, 0.983], ["Mg", 0.0053, 0.2068, 0.895], ["Mg", 0.1121, 0.8553, 0.4922], ["O", 0.3544, 0.0984, 0.6468], ["O", 0.8862, 0.829, 0.7464], ["O", 0.329, 0.6234, 0.5964], ["Mg", 0.7598, 0.008, 0.868], ["O", 0.7523, 0.729, 0.5553], ["Mg", 0.9792, 0.4481, 0.852], ["Mg", 0.1964, 0.1608, 0.5025], ["Mg", 0.7482, 0.9477, 0.6475], ["Mg", 0.7696, 0.7713, 0.9539], ["Sc", 0.0228, 0.9903, 0.8333], ["O", 0.1131, 0.6951, 0.7486], ["O", 0.7813, 0.7635, 0.4612], ["Sc", 0.947, 0.6913, 0.7846], ["O", 0.1604, 0.7126, 0.5323], ["O", 0.9572, 0.9391, 0.5292], ["O", 0.3845, 0.8446, 0.6703], ["Mg", 0.7393, 0.6445, 0.5044], ["O", 0.7691, 0.4687, 0.5115], ["O", 0.5481, 0.5663, 0.6668], ["O", 0.1086, 0.0018, 0.774], ["Mg", 0.3664, 0.3596, 0.9252], ["Mg", 0.6416, 0.3732, 0.4858], ["Sc", 0.5014, 0.5042, 0.7227], ["O", 0.1453, 0.387, 0.863], ["O", 0.9364, 0.0203, 0.8925], ["Mg", 0.4636, 0.8676, 0.728], ["Mg", 0.8024, 0.4607, 0.6721], ["O", 0.2785, 0.2601, 0.4588], ["Sc", 0.9785, 0.9858, 0.9478], ["O", 0.3378, 0.9994, 0.8346], ["Mg", 0.7453, 0.5086, 0.7906], ["O", 0.8801, 0.325, 0.8805], ["O", 0.2634, 0.4699, 0.9527], ["Mg", 0.0432, 0.4881, 0.6194], ["O", 0.7066, 0.3334, 0.8018], ["Mg", 0.8869, 0.8372, 0.5723], ["Sc", 0.4803, 0.9677, 0.6313], ["Mg", 0.4658, 0.2026, 0.5624], ["Mg", 0.1153, 0.5426, 0.5147], ["Mg", 0.8106, 0.4709, 0.9134], ["Sc", 0.3181, 0.4324, 0.5827], ["O", 0.5024, 0.0291, 0.5722], ["O", 0.2174, 0.9862, 0.5171], ["O", 0.8558, 0.0875, 0.663], ["O", 0.2359, 0.7013, 0.8368], ["Mg", 0.706, 0.6846, 0.615], ["O", 0.4687, 0.9975, 0.4565], ["Mg", 0.2892, 0.0472, 0.7816], ["Mg", 0.0591, 0.8694, 0.7385], ["O", 0.3108, 0.4804, 0.8054], ["Mg", 0.9097, 0.354, 0.4866], ["O", 0.2803, 0.2441, 0.5536], ["O", 0.4566, 0.2527, 0.8197], ["O", 0.4993, 0.4496, 0.4568], ["Mg", 0.0261, 0.0479, 0.6537], ["O", 0.1271, 0.417, 0.7205], ["O", 0.011, 0.4671, 0.5609], ["O", 0.8613, 0.0516, 0.8132], ["Mg", 0.4521, 0.1537, 0.6959], ["O", 0.9977, 0.1837, 0.9564], ["O", 0.6974, 0.3092, 0.6667], ["O", 0.5656, 0.5414, 0.7789], ["O", 0.7458, 0.5087, 0.6149], ["O", 0.7397, 0.8333, 0.898], ["Mg", 0.8229, 0.4419, 0.567], ["O", 0.9785, 0.8086, 0.8309], ["O", 0.3518, 0.2088, 0.8952], ["O", 0.566, 0.8032, 0.6124], ["Mg", 0.166, 0.5876, 0.7016], ["Mg", 0.4916, 0.4406, 0.8289], ["O", 0.4719, 0.3518, 0.5971], ["O", 0.9465, 0.3723, 0.6496], ["Mg", 0.5593, 0.8442, 0.8998], ["Sc", 0.8435, 0.726, 0.8634], ["O", 0.8523, 0.2524, 0.5724], ["Mg", 0.7687, 0.7272, 0.7145], ["O", 0.0969, 0.6309, 0.6474], ["Mg", 0.5654, 0.2513, 0.7736], ["Sc", 0.2649, 0.2532, 0.8425], ["O", 0.7734, 0.2869, 0.4537], ["Mg", 0.5048, 0.0744, 0.8464], ["Mg", 0.5265, 0.1436, 0.923], ["O", 0.1333, 0.1219, 0.8607], ["Mg", 0.3815, 0.3622, 0.4921], ["O", 0.2252, 0.2254, 0.7793]]}, "structure_after_r2scan": {"lattice_angstrom": [[10.88, 0.0, 0.0], [0.0, 10.88, 0.0], [0.0, 0.0, 32.935]], "sites_fractional": [["Si", 0.0283, 0.0085, 0.4105], ["Si", 0.228, 0.2229, 0.4147], ["Si", 0.0323, 0.5265, 0.4182], ["Si", 0.2325, 0.7439, 0.4136], ["Si", 0.5141, 0.0234, 0.4111], ["Si", 0.7317, 0.2309, 0.4107], ["Si", 0.5277, 0.5176, 0.414], ["Si", 0.7338, 0.7269, 0.416], ["Si", 0.1264, 0.3755, 0.3757], ["Si", 0.373, 0.1285, 0.3711], ["Si", 0.1312, 0.8743, 0.3679], ["Si", 0.3789, 0.6278, 0.376], ["Si", 0.6276, 0.3766, 0.3705], ["Si", 0.8789, 0.1213, 0.3733], ["Si", 0.6264, 0.873, 0.3749], ["Si", 0.8803, 0.624, 0.3756], ["Si", 0.0006, 0.2527, 0.3319], ["Si", 0.2539, 0.0016, 0.3287], ["Si", 0.9982, 0.7489, 0.3305], ["Si", 0.2529, 0.5005, 0.3328], ["Si", 0.4995, 0.2526, 0.3299], ["Si", 0.7507, 0.9982, 0.3315], ["Si", 0.5002, 0.7506, 0.3318], ["Si", 0.7557, 0.5024, 0.3309], ["Si", 0.125, 0.125, 0.289], ["Si", 0.375, 0.375, 0.289], ["Si", 0.125, 0.625, 0.289], ["Si", 0.375, 0.875, 0.289], ["Si", 0.625, 0.125, 0.289], ["Si", 0.875, 0.375, 0.289], ["Si", 0.625, 0.625, 0.289], ["Si", 0.875, 0.875, 0.289], ["Si", 0.0, 0.0, 0.2478], ["Si", 0.25, 0.25, 0.2478], ["Si", 0.0, 0.5, 0.2478], ["Si", 0.25, 0.75, 0.2478], ["Si", 0.5, 0.0, 0.2478], ["Si", 0.75, 0.25, 0.2478], ["Si", 0.5, 0.5, 0.2478], ["Si", 0.75, 0.75, 0.2478], ["Si", 0.125, 0.375, 0.2065], ["Si", 0.375, 0.125, 0.2065], ["Si", 0.125, 0.875, 0.2065], ["Si", 0.375, 0.625, 0.2065], ["Si", 0.625, 0.375, 0.2065], ["Si", 0.875, 0.125, 0.2065], ["Si", 0.625, 0.875, 0.2065], ["Si", 0.875, 0.625, 0.2065], ["Si", 0.0, 0.25, 0.1652], ["Si", 0.25, 0.0, 0.1652], ["Si", 0.0, 0.75, 0.1652], ["Si", 0.25, 0.5, 0.1652], ["Si", 0.5, 0.25, 0.1652], ["Si", 0.75, 0.0, 0.1652], ["Si", 0.5, 0.75, 0.1652], ["Si", 0.75, 0.5, 0.1652], ["Si", 0.125, 0.125, 0.1239], ["Si", 0.375, 0.375, 0.1239], ["Si", 0.125, 0.625, 0.1239], ["Si", 0.375, 0.875, 0.1239], ["Si", 0.625, 0.125, 0.1239], ["Si", 0.875, 0.375, 0.1239], ["Si", 0.625, 0.625, 0.1239], ["Si", 0.875, 0.875, 0.1239], ["Si", 0.9983, 0.0024, 0.082], ["Si", 0.2469, 0.2496, 0.0794], ["Si", 0.0043, 0.4945, 0.0828], ["Si", 0.2526, 0.7476, 0.0816], ["Si", 0.4938, 0.0017, 0.0818], ["Si", 0.7476, 0.2553, 0.0843], ["Si", 0.4976, 0.5024, 0.0807], ["Si", 0.7473, 0.751, 0.0823], ["Si", 0.1182, 0.3706, 0.0358], ["Si", 0.3666, 0.1198, 0.0367], ["Si", 0.1237, 0.8744, 0.042], ["Si", 0.3715, 0.6213, 0.0363], ["Si", 0.631, 0.3813, 0.041], ["Si", 0.8673, 0.1305, 0.0431], ["Si", 0.6165, 0.8724, 0.0409], ["Si", 0.879, 0.6238, 0.0446], ["Si", 0.9632, 0.2629, 0.9961], ["Si", 0.2568, 0.9656, 0.9942], ["Si", 0.0147, 0.7317, 0.0026], ["Si", 0.217, 0.5229, 0.9947], ["Si", 0.5245, 0.2326, 0.0042], ["Si", 0.724, 0.0225, 0.0042], ["Si", 0.4779, 0.7689, 0.9956], ["Si", 0.7788, 0.4901, 0.0006], ["O", 0.9054, 0.2512, 0.7457], ["Mg", 0.9882, 0.7815, 0.6577], ["O", 0.1328, 0.636, 0.4256], ["Sc", 0.6007, 0.8888, 0.5561], ["Mg", 0.2492, 0.9828, 0.6874], ["Mg", 0.7061, 0.2982, 0.8662], ["O", 0.1802, 0.99, 0.9519], ["O", 0.9133, 0.5, 0.7992], ["Mg", 0.2679, 0.3784, 0.7569], ["Sc", 0.0335, 0.2794, 0.5694], ["O", 0.7032, 0.0096, 0.5099], ["O", 0.9479, 0.793, 0.9634], ["O", 0.6649, 0.4785, 0.874], ["O", 0.4874, 0.2877, 0.9605], ["Mg", 0.8174, 0.0835, 0.5504], ["O", 0.4622, 0.797, 0.5256], ["O", 0.4478, 0.9851, 0.9058], ["Mg", 0.1582, 0.7168, 0.597], ["O", 0.639, 0.1413, 0.8822], ["O", 0.0265, 0.2424, 0.5125], ["O", 0.792, 0.9654, 0.965], ["O", 0.1262, 0.115, 0.4265], ["Mg", 0.8217, 0.2439, 0.6328], ["Mg", 0.3514, 0.8205, 0.8399], ["Mg", 0.3597, 0.9086, 0.4937], ["O", 0.4892, 0.7231, 0.8619], ["Mg", 0.2419, 0.1895, 0.6138], ["O", 0.7461, 0.5722, 0.9604], ["Mg", 0.5428, 0.5894, 0.8973], ["O", 0.8342, 0.5666, 0.7198], ["O", 0.5236, 0.2599, 0.5104], ["Mg", 0.4317, 0.696, 0.6423], ["Sc", 0.254, 0.6448, 0.7854], ["Mg", 0.2707, 0.0406, 0.8977], ["Mg", 0.7983, 0.1973, 0.7879], ["O", 0.548, 0.7331, 0.9531], ["Mg", 0.5821, 0.4248, 0.6369], ["O", 0.0777, 0.1202, 0.6011], ["O", 0.5922, 0.0474, 0.6716], ["O", 0.6086, 0.9394, 0.8246], ["O", 0.0372, 0.8495, 0.6039], ["O", 0.7569, 0.9684, 0.5901], ["O", 0.3139, 0.5494, 0.7316], ["Mg", 0.0934, 0.9779, 0.5647], ["O", 0.6341, 0.618, 0.4286], ["Mg", 0.5674, 0.7285, 0.8042], ["O", 0.006, 0.4878, 0.4655], ["O", 0.2911, 0.4957, 0.5241], ["O", 0.1773, 0.3646, 0.6213], ["O", 0.3809, 0.7748, 0.7816], ["O", 0.1161, 0.6323, 0.987], ["Sc", 0.7144, 0.9398, 0.7759], ["O", 0.8698, 0.3784, 0.9819], ["Mg", 0.3372, 0.6727, 0.537], ["O", 0.4096, 0.4734, 0.8853], ["O", 0.1256, 0.1537, 0.6892], ["Mg", 0.9356, 0.4294, 0.7461], ["O", 0.9251, 0.5967, 0.8855], ["O", 0.2558, 0.8125, 0.4564], ["Sc", 0.0691, 0.1736, 0.7463], ["Mg", 0.7222, 0.1621, 0.7003], ["O", 0.6131, 0.8096, 0.744], ["Sc", 0.2426, 0.5356, 0.8731], ["O", 0.9864, 0.9301, 0.4497], ["O", 0.4502, 0.3163, 0.7307], ["O", 0.3626, 0.0245, 0.7335], ["O", 0.6233, 0.1285, 0.4243], ["Mg", 0.091, 0.3194, 0.6734], ["Mg", 0.5817, 0.1096, 0.4854], ["O", 0.7555, 0.6941, 0.8153], ["O", 0.6667, 0.1144, 0.7544], ["Mg", 0.8389, 0.9232, 0.4832], ["O", 0.6171, 0.1193, 0.9866], ["O", 0.8035, 0.7814, 0.6548], ["O", 0.082, 0.9063, 0.6869], ["O", 0.3663, 0.8657, 0.9847], ["Mg", 0.0261, 0.2488, 0.8988], ["Mg", 0.1059, 0.8597, 0.4929], ["O", 0.345, 0.0984, 0.6496], ["O", 0.8629, 0.8337, 0.7452], ["O", 0.3202, 0.6263, 0.5976], ["Mg", 0.7429, 0.9978, 0.8681], ["O", 0.7464, 0.7355, 0.5554], ["Mg", 0.9747, 0.4566, 0.8519], ["Mg", 0.1908, 0.1657, 0.5044], ["Mg", 0.7412, 0.9569, 0.6478], ["Mg", 0.7578, 0.7699, 0.9538], ["Sc", 0.0123, 0.9898, 0.8331], ["O", 0.0968, 0.6903, 0.7516], ["O", 0.7795, 0.7656, 0.4617], ["Sc", 0.9137, 0.6828, 0.7804], ["O", 0.1514, 0.7168, 0.534], ["O", 0.9483, 0.9453, 0.5304], ["O", 0.3744, 0.8445, 0.6722], ["Mg", 0.7371, 0.6477, 0.5049], ["O", 0.7642, 0.4724, 0.5127], ["O", 0.5303, 0.5663, 0.6719], ["O", 0.0934, 0.0091, 0.7743], ["Mg", 0.362, 0.3567, 0.9277], ["Mg", 0.6375, 0.377, 0.4864], ["Sc", 0.4885, 0.5033, 0.728], ["O", 0.1317, 0.3837, 0.8713], ["O", 0.931, 0.9489, 0.8893], ["Mg", 0.4428, 0.8589, 0.7313], ["Mg", 0.7999, 0.47, 0.6707], ["O", 0.2745, 0.2608, 0.4599], ["Sc", 0.9754, 0.9776, 0.9447], ["O", 0.3163, 0.9977, 0.8374], ["Mg", 0.7212, 0.5065, 0.8133], ["O", 0.8766, 0.3347, 0.8832], ["O", 0.2544, 0.4788, 0.9498], ["Mg", 0.0421, 0.4924, 0.6201], ["O", 0.6902, 0.3231, 0.807], ["Mg", 0.8788, 0.8448, 0.574], ["Sc", 0.4722, 0.9699, 0.6337], ["Mg", 0.461, 0.2075, 0.5634], ["Mg", 0.1095, 0.5462, 0.5156], ["Mg", 0.8108, 0.4853, 0.9116], ["Sc", 0.3127, 0.4351, 0.5834], ["O", 0.4946, 0.0341, 0.5749], ["O", 0.2107, 0.9904, 0.5185], ["O", 0.8497, 0.0932, 0.6639], ["O", 0.2233, 0.6909, 0.8446], ["Mg", 0.6992, 0.6924, 0.6134], ["O", 0.4639, 0.0007, 0.4571], ["Mg", 0.2739, 0.049, 0.7833], ["Mg", 0.0417, 0.8677, 0.743], ["O", 0.2874, 0.4674, 0.8123], ["Mg", 0.9048, 0.3568, 0.4876], ["O", 0.2758, 0.2477, 0.5554], ["O", 0.4383, 0.2427, 0.8217], ["O", 0.4962, 0.453, 0.4572], ["Mg", 0.0185, 0.0475, 0.6549], ["O", 0.1069, 0.4098, 0.7235], ["O", 0.0052, 0.472, 0.5623], ["O", 0.844, 0.0468, 0.8164], ["Mg", 0.4458, 0.1496, 0.6993], ["O", 0.9952, 0.1823, 0.9553], ["O", 0.6936, 0.3175, 0.6692], ["O", 0.5515, 0.5376, 0.7856], ["O", 0.732, 0.5162, 0.6155], ["O", 0.7232, 0.823, 0.8979], ["Mg", 0.815, 0.4461, 0.5687], ["O", 0.9808, 0.8078, 0.8211], ["O", 0.336, 0.2083, 0.8979], ["O", 0.5564, 0.8054, 0.6133], ["Mg", 0.1502, 0.5835, 0.7056], ["Mg", 0.4672, 0.4311, 0.8292], ["O", 0.4667, 0.3568, 0.5987], ["O", 0.9398, 0.3752, 0.6476], ["Mg", 0.5453, 0.8414, 0.9016], ["Sc", 0.8642, 0.752, 0.8656], ["O", 0.8429, 0.2564, 0.5733], ["Mg", 0.75, 0.7329, 0.7116], ["O", 0.0904, 0.6336, 0.6497], ["Mg", 0.5529, 0.2448, 0.7767], ["Sc", 0.2519, 0.2529, 0.8441], ["O", 0.7688, 0.2861, 0.4553], ["Mg", 0.489, 0.0705, 0.8485], ["Mg", 0.5175, 0.1374, 0.9258], ["O", 0.1126, 0.1238, 0.8654], ["Mg", 0.3769, 0.3671, 0.4919], ["O", 0.2068, 0.2258, 0.7824]]}, "definitions": "The barrier for holes is the channel's valence edge less the insulator's, and that for electrons is the insulator's conduction edge less the channel's. By our own rule, the glass's valence edge passes over one filled level for every 20 anions, which in oxides usually puts it 0.2 to 0.7 eV under the highest, and with nitrogen can put it further. Its conduction edge passes over up to as many empty levels that are spread over fewer than ten atoms.", "run_times": ["r²SCAN and HSE06 on the channel's crystal in our DFT code (8 atoms): 26 s on 16 vCPUs (Intel Xeon).", "melt, quench and vibrations of the glass with PET-MAD, 6 runs (126 atoms): 2,825 to 3,053 s each on 4 vCPUs (AMD EPYC).", "r²SCAN relaxation of the glass in our DFT code, 6 runs (126 atoms): 140 to 353 s each on 16 vCPUs (AMD EPYC, Intel Xeon).", "levels of the glass in our DFT code, once with HSE06 and twice with dielectric-dependent PBE0, 6 runs (126 atoms): 405 to 973 s each on 16 vCPUs (AMD EPYC, Intel Xeon).", "melt and quench of the insulator on the channel with PET-MAD, 10 runs (251 atoms): 584 to 1,481 s each on 16 vCPUs (AMD EPYC, Intel Xeon).", "r²SCAN relaxation of the stack in our DFT code, 10 runs (251 atoms): 152 to 411 s each on 16 vCPUs (AMD EPYC, Intel Xeon)."]}